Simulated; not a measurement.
{"formula": "ScFeRuSi2", "space_group": "I-4m2", "property": "electric field gradients and quadrupole couplings", "method": {"name": "r²SCAN", "program": "dft", "known_error": "In our tests on 74 crystals, none a known magnet or with a U, 83 quadrupole couplings lay typically 10% from the measured ones, but small ones can be far off, and in four salts with nearly degenerate d orbitals Fe's Mössbauer splittings were mostly 1.6 to 3 times too large."}, "notes": ["The gradients are for atoms at rest. Vzz is the tensor's principal value of largest size. A coupling is the size of eQVzz/h, for the isotope's tabulated quadrupole moment Q (Stone, IAEA, INDC(NDS)-0833, 2021).", "The remaining notes are on the crystal's structure and ground state.", "r²SCAN puts the magnetic metals Cr, Fe and Co too low in energy beside many of their compounds, so one that has been made can seem unstable, most of all where that element is among its competing phases.", "r²SCAN can give a metal moments that are too large, or that the real one lacks, and can choose the wrong order."], "caution": "Some of these results are doubtful; see the notes after them.", "structure": {"cell": {"a": 3.846, "c": 10.141}, "sites": [["Sc", "2a", 0, 0, 0], ["Fe", "2c", 0, 0.5, 0.25], ["Ru", "2d", 0, 0.5, 0.75], ["Si", "4e", 0, 0, 0.3847]], "relaxed_in": "r²SCAN", "starting_structure": "a calculated one from the Alexandria database"}, "values": {"sites": {"Sc": {"Vzz_1e21_V_per_m2": -1.79, "asymmetry": 0.09, "Vzz_axis": "along c", "isotope": "45Sc", "quadrupole_coupling_size_MHz": 9.54, "highest_NQR_line_MHz": 2.04}, "Fe": {"Vzz_1e21_V_per_m2": -0.82, "asymmetry": 0.12}, "Ru": {"Vzz_1e21_V_per_m2": 2.22, "asymmetry": 0.16, "isotope": "101Ru", "quadrupole_coupling_size_MHz": 24.7, "highest_NQR_line_MHz": 7.38}, "Si": {"Vzz_1e21_V_per_m2": -0.53, "asymmetry": 0.08}}}, "ground_state": {"method": "r²SCAN", "program": "dft", "energy_above_hull_meV_per_atom": 86, "magnetic_order": "antiferromagnetic"}, "notes_on_the_results": {"notes": ["At Fe, Ru and Si, a coarser mesh of k-points may change the gradient by up to a quarter, or by 0.04 × 10²¹ V/m² where it is small.", "The gradients are those of the magnetic state, whose order, uneven filling of the orbitals or slight distortion can give a site a gradient or an asymmetry that the structure's symmetry forbids. Where it makes a site's atoms differ, the largest is given. Vzz runs from −0.53 to −0.43 at Si. An NQR line leaves out the hyperfine field of that order, which would split it.", "The remaining notes are on the crystal's structure and ground state.", "In its magnetic order, a distortion shifts atoms by up to 0.01 Å, which is averaged out in the structure that is given."]}, "run_times": {"this_property": ["r²SCAN single point with electric field gradients, 2 runs (10 atoms, spin-polarised): 80 s (1,512 k-points) and 3.0 min (3,240 k-points) on 16 vCPUs (Intel Xeon)."]}}